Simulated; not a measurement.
{"formula": "SrCu2(BO3)2", "space_group": "I4/mcm", "property": "refractive index and optical absorption", "method": {"name": "r²SCAN by independent particles, moved to HSE06's gap, without excitons, local fields, phonons or spin–orbit coupling", "program": "dft", "known_error": "We have no test on magnets, and in our tests on 54 other crystals with direct gaps over 1.2 eV, it missed the refractive index measured below the gap by 3% on average."}, "notes": ["The onsets share the error of HSE06's gap. In our tests on nine magnetic oxides of copper, HSE06's gap was always wider than the measured one, by 1.4 eV on average.", "Coordinates of k are in the reciprocal axes of the conventional cell.", "The remaining notes are on the crystal's structure and ground state.", "A non-collinear magnetic order, of which none was calculated, may be lower.", "r²SCAN can choose the wrong magnetic order, or give one to a crystal that really has none."], "caution": "Some of these results are doubtful; see the notes after them.", "values": {"refractive_index_at_long_wavelengths": 1.73, "electronic_permittivity": 3.0, "refractive_index_at_589_nm": 1.76, "refractive_index_at_589_nm_by_polarisation": {"across c": 1.84, "along c": 1.61}, "birefringence_at_long_wavelengths": 0.217, "birefringence_at_589_nm": 0.249, "abbe_number": 30, "onset_of_direct_absorption_at_1_per_μm_eV": 3.99, "onset_above_band_gap_eV": 0.14, "onset_of_direct_absorption_at_10_per_μm_eV": 3.99, "direct_absorption_at_589_nm_per_μm": 0, "efficiency_of_an_ideal_solar_cell_0.5_μm_thick_by_direct_absorption_percent": 0.0}, "structure": {"cell": {"a": 9.018, "c": 6.652}, "sites": [["Sr", "4a", 0, 0, 0.25], ["Cu", "8h", 0.1146, 0.6146, 0], ["B", "8h", 0.2959, 0.7959, 0], ["O", "8h", 0.4026, 0.9026, 0], ["O", "16k", 0.1461, 0.8276, 0]], "relaxed_in": "r²SCAN", "starting_structure": "a measured one from the Crystallography Open Database"}, "ground_state": {"method": "r²SCAN", "program": "dft", "energy_above_hull_meV_per_atom": 35, "magnetic_order": "antiferromagnetic"}, "notes_on_the_results": {"notes": ["Every transition is moved up by 2.37 eV, which makes the least direct gap 3.99 eV, as in HSE06. The band gap in HSE06 is 3.85 eV, and without phonons nothing is absorbed between the two.", "The transition across r²SCAN's least direct gap, at the zone-boundary point k = (1, 0, 0), is weak: its Kane energy 2|p|²/m is 0.05 eV, as a mean over polarisations (0.07 across c and 0.00 along c). No transition at that point up to 3.0 eV higher has a mean Kane energy of 1 eV. But absorption is strong just above that gap, so the transition across the least direct gap doesn't describe the edge.", "Some polarisation reaches 1 per μm at 3.99 eV, but from 4.88 to 5.04 eV none does, and only at 7.52 eV do they all. By axis, it is first reached at 3.99 eV across c and 7.52 eV along c. In between, the strongest absorption falls back to 0.45 per μm, at 4.95 eV.", "Up to 11 eV, the mean ε₂, smoothed, has peaks of 2.0 at 4.4 eV, 2.9 at 6.6 eV and 2.9 at 9.9 eV.", "The shift exceeds the gap that it corrects, so the strength of the absorption near the edge is uncertain. Where that absorption is strong, the index is uncertain too, even at long wavelengths. In a magnet one shift for all transitions is crude, and those within an ion's own shell, which colour many such crystals, are missing. Its magnetic order, with its orbitals, has less symmetry than the given structure, and so adds to any difference between polarisations. Domains, or warmth, would average that part out. Local fields, which are strong in a molecule or a molecular ion, would lower the index most along its bonds, and can halve the birefringence.", "The order of its spins splits polarisations that the given structure makes alike, so the spread of the onsets is unsure, and the birefringence may owe something to that order.", "A weaker band lies below the main absorption, and the onset at 1 per μm may be either's.", "The remaining notes are on the crystal's structure and ground state.", "Without a U, the gap in r²SCAN of a compound with moments on an open d shell can be several times too narrow."]}, "run_times": {"this_property": ["HSE06 single point with band energies (22 atoms, 45 k-points, bands at 2 k-points, spin-polarised): 1.8 min on 16 vCPUs (AMD EPYC).", "r²SCAN single point with independent-particle optics, 2 runs (22 atoms, 144 k-points, spin-polarised): 53 s (1 k-point for the optics, 41 empty bands) and 6.8 min (71 empty bands) on 16 vCPUs (AMD EPYC).", "Together these used 2.5 vCPU-hours."]}}